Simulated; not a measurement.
{"formula": "Sc5Ni2Bi", "space_group": "I4/mcm", "property": "Bader charges", "method": {"name": "r²SCAN, with Bader's analysis of the density", "program": "our DFT code", "known_error": "In our tests on over 100 crystals, our DFT code's and VASP's mean charges of an element differed by 0.01 e in the median, and by about 0.3 e at most, in perchlorates, where our DFT code's match a calculation with all the electrons."}, "notes": ["A Bader charge is not an oxidation state: in a salt it's usually smaller, and in an alloy it also counts how the atoms share the space.", "Our own script averages the atoms' charges, and gives any maximum of the density on a bond between two like atoms of a non-metal or metalloid to those atoms.", "Electrons between the atoms, as in an electride, count as an atom's unless the density has a maximum there.", "The values leave out spin–orbit coupling."], "caution": "The crystal's structure or ground state is in some doubt; see the notes after the results.", "values": {"mean_charges_e": {"Sc": 1.34, "Ni": -2.29, "Bi": -2.11}, "mean_basin_volumes_Å3": {"Sc": 13.9, "Ni": 26.9, "Bi": 42.5}}, "structure": {"cell": {"a": 7.211, "c": 12.736}, "sites": [["Sc", "4c", 0, 0, 0], ["Sc", "16l", 0.1583, 0.6583, 0.1285], ["Ni", "8h", 0.3697, 0.8697, 0], ["Bi", "4a", 0, 0, 0.25]], "relaxed_in": "r²SCAN", "starting_structure": "a calculated one, made by putting other elements into a structure from the Materials Project or the Crystallography Open Database and relaxing it with the learned potential PET-OMat"}, "ground_state": {"method": "r²SCAN", "program": "our DFT code", "energy_above_hull_meV_per_atom": 18, "magnetic_order": "ferromagnetic", "kind_of_order_is_decided_in_this_method": false}, "notes_on_the_results": {"notes": ["The remaining notes are on the crystal's structure and ground state.", "The magnetic order is undecided, since the lowest states are too close to rank with confidence. DFT often gives a metal weak moments that the real one lacks, so this one's may not be real."]}, "run_times": {"this_property": ["Our DFT code, r²SCAN single point with Bader charges (16 atoms, 256 k-points, spin-polarised): 53 s on 16 vCPUs (Intel Xeon)."]}}